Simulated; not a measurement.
{"formula": "Ta4N5", "space_group": "I4/m", "property": "Raman spectrum", "method": {"name": "harmonic modes at Γ, from force constants by perturbation theory in r²SCAN", "program": "The DFT code, with our own scripts for the modes and their symmetries", "known_error": "In our tests on 8 metals, half of 23 measured Raman lines were met within 2.1%, but three were 13 to 15% off."}, "notes": ["Only a few kinds of bond are examined in naming a mode's motion, so it may also stretch others.", "The lines' areas aren't calculated.", "The k-points can move a metal's low modes far: in our tests a denser mesh raised one by half in one metal, and made a large imaginary one real in another.", "The values leave out spin–orbit coupling."], "caution": "Some of these results are doubtful; see the notes after them.", "structure": {"cell": {"a": 6.862, "c": 4.267}, "sites": [["Ta", "8h", 0.1055, 0.2832, 0], ["N", "2a", 0, 0, 0], ["N", "8h", 0.1915, 0.5916, 0]], "relaxed_in": "r²SCAN", "starting_structure": "a calculated one from the Materials Project"}, "values": {"lines_allowed_by_symmetry": 10, "strongest_line_cm-1": null, "strongest_line_percent_of_area": null, "strongest_line_efficiency_1e-9_per_cm_per_sr": null, "total_efficiency_1e-9_per_cm_per_sr": null, "lines": [{"frequency_cm-1": 107, "symmetry": "Bg", "kinetic_energy_and_motion": "Ta 99%"}, {"frequency_cm-1": 139, "symmetry": "Eg", "kinetic_energy_and_motion": "Ta 98%"}, {"frequency_cm-1": 165, "symmetry": "Bg", "kinetic_energy_and_motion": "Ta 94%"}, {"frequency_cm-1": 178, "symmetry": "Ag", "kinetic_energy_and_motion": "Ta 100%"}, {"frequency_cm-1": 218, "symmetry": "Ag", "kinetic_energy_and_motion": "Ta 100%"}, {"frequency_cm-1": 430, "symmetry": "Bg", "kinetic_energy_and_motion": "N 95%"}, {"frequency_cm-1": 504, "symmetry": "Ag", "kinetic_energy_and_motion": "N 99%"}, {"frequency_cm-1": 559, "symmetry": "Eg", "kinetic_energy_and_motion": "N 98%; stretches Ta–N"}, {"frequency_cm-1": 584, "symmetry": "Bg", "kinetic_energy_and_motion": "N 99%; stretches Ta–N"}, {"frequency_cm-1": 640, "symmetry": "Ag", "kinetic_energy_and_motion": "N 100%; stretches Ta–N"}], "optical_modes_by_where_symmetry_allows_them": {"Raman": "4Ag + 4Bg + 2Eg", "infrared": "2Au + 4Eu", "neither Raman nor infrared": "2Bu"}}, "ground_state": {"method": "r²SCAN", "program": "dft", "energy_above_hull_meV_per_atom": 52, "magnetic_order": "none"}, "notes_on_the_results": {"notes": ["In r²SCAN the crystal has no gap, so any laser would be in resonance.", "A separate calculation of its harmonic spectrum, by frozen waves, found no imaginary mode at its own wavevectors."]}, "run_times": {"this_property": ["r²SCAN DFPT Γ-point phonons with their ground state (9 atoms, 864 k-points): 6.5 min on 16 vCPUs (AMD EPYC)."]}}